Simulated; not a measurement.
{"formula": "V2FeIr9", "space_group": "P4/mmm", "property": "altermagnetism and spin splitting", "method": {"name": "r²SCAN", "program": "dft", "known_error": "Its classing of a given order agreed with a second analysis for all 137 antiferromagnets in our tests, so it is as sure as the calculated order and structure."}, "notes": ["In the calculated order, spins are opposed in half of the Fe–Fe pairs at 3.81 Å and in all at 5.38 Å. The real crystal's pattern can be another.", "The values leave out spin–orbit coupling.", "The remaining notes are on the crystal's structure and ground state.", "r²SCAN puts the magnetic metals Cr, Fe and Co too low in energy beside many of their compounds, so one that has been made can seem unstable, most of all where that element is among its competing phases.", "r²SCAN can give a metal moments that are too large, or that the real one lacks, and can choose the wrong order."], "values": {"is_altermagnet": false, "largest_spin_moment_within_a_sphere_μB": 3.35}, "structure": {"cell": {"a": 3.807, "c": 11.447}, "sites": [["V", "2g", 0, 0, 0.3298], ["Fe", "1a", 0, 0, 0], ["Ir", "1c", 0.5, 0.5, 0], ["Ir", "2e", 0, 0.5, 0.5], ["Ir", "2h", 0.5, 0.5, 0.3346], ["Ir", "4i", 0, 0.5, 0.1702]], "relaxed_in": "r²SCAN", "starting_structure": "a calculated one from the Alexandria database"}, "ground_state": {"method": "r²SCAN", "program": "dft", "energy_above_hull_meV_per_atom": 8, "magnetic_order": "antiferromagnetic"}, "notes_on_the_results": {"notes": ["It isn't an altermagnet, since a translation takes one spin's atoms to the other's, which makes the two spins' bands the same at every k-point. None of the orders that were searched is one."]}}